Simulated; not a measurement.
{"series": "A molecule breaks one of a surface atom's bonds (the etchant: HF; the surface: β-Si₃N₄(0001) with 6.0 F and 6.0 NH per nm²; the site: 1; the bond: to *N (a back bond); the atom's end groups: F₂; the atom's bonds to the solid: 2; the earlier steps: 1 × HF)", "what_changes": "the proton's relay", "about": "These values are gathered from the members' own records, and the series may have further members that aren't given here. A pair of members is compared in the methods that have both. The methods disagree on it if two put it in opposite orders, each by more than any stated margin, and it's otherwise too close to tell if one is within that margin. Signs are counted likewise. A percentage is null where the mean size is within the margin. Agreement between methods doesn't show that they're right.", "quantities": [{"quantity": "the barrier from the lowest earlier minimum on the surface to the saddle, in eV"}, {"quantity": "the largest rise on the whole way from the reactants to the products, any desorption included, in eV"}, {"quantity": "the saddle's energy from the gas, in eV"}, {"quantity": "the adsorption energy, in eV", "methods_and_checks": [{"for": ["HF", "H₂O", "none"], "about": "Plane-wave PAW DFT on slabs in VASP 6.6.1, with no zero-point terms. A learned potential proposed the structures, r²SCAN+rVV10 converged them, and any other method is a single point on those. Where 17 saddles from the same search were set against experiments, mostly for small molecules on silicon and metals, r²SCAN+rVV10's energy from the gas was off by 0.38 eV on average (70% of their mean size), and too low in 16. Against seven measured activation energies of eliminations from silanes, halodisilanes and germanes in the gas, r²SCAN+rVV10 with zero-point terms was off by 0.18 eV on average (8%), and missed our mark on the changes between like reactions (0.28 eV off, or about 100% of their mean size). On those molecules ωB97M-V (7%) and CCSD(T) (5%) met our marks. The highest step of one atom's removal didn't predict the measured activation energies of eight whole etches of Si and SiO₂, and missed our mark. Three of those, all by halogens or their atoms, had a stage for which no path to a stable product was found, and the other five were off by 0.8 eV on average (about 80%). These checks, and any counts of repeated searches, are from calculations in our DFT code, another code. The quickest 26 of 28 steps that were searched afresh in both codes had the same sort of outcome, though in one a search found only a part of the path. Their r²SCAN+rVV10 barriers and other energies differed by a mean 0.018 eV (under 2%), and by at most 0.05 eV but for two reaction energies (0.13 and 0.28 eV), whose searches probably found different products. The other 2 weren't compared. RPBE has no dispersion term, so can put a state that dispersion binds, as it does a large adsorbed molecule, far too high. The methods' agreement is therefore also counted without it. A value “on a cluster” is a hybrid's on the slab, corrected to the named method on a cluster that is cut from it, and so isn't independent of that hybrid's."}, {"for": ["NH₃"], "about": "Plane-wave PAW DFT on slabs in VASP 6.6.1, with no zero-point terms. A learned potential proposed the structures, r²SCAN+rVV10 converged them, and any other method is a single point on those. Where 17 saddles from the same search were set against experiments, mostly for small molecules on silicon and metals, r²SCAN+rVV10's energy from the gas was off by 0.38 eV on average (70% of their mean size), and too low in 16. Against seven measured activation energies of eliminations from silanes, halodisilanes and germanes in the gas, r²SCAN+rVV10 with zero-point terms was off by 0.18 eV on average (8%), and missed our mark on the changes between like reactions (0.28 eV off, or about 100% of their mean size). On those molecules ωB97M-V (7%) and CCSD(T) (5%) met our marks. The highest step of one atom's removal didn't predict the measured activation energies of eight whole etches of Si and SiO₂, and missed our mark. Three of those, all by halogens or their atoms, had a stage for which no path to a stable product was found, and the other five were off by 0.8 eV on average (about 80%). These checks, and any counts of repeated searches, are from calculations in our DFT code, another code. The quickest 26 of 28 steps that were searched afresh in both codes had the same sort of outcome, though in one a search found only a part of the path. Their r²SCAN+rVV10 barriers and other energies differed by a mean 0.018 eV (under 2%), and by at most 0.05 eV but for two reaction energies (0.13 and 0.28 eV), whose searches probably found different products. The other 2 weren't compared. RPBE has no dispersion term, so can put a state that dispersion binds, as it does a large adsorbed molecule, far too high. The methods' agreement is therefore also counted without it."}], "members": [{"member": "HF", "note": "Its own record lists a doubt. In its product the site's dative bond has parted too.", "r²SCAN+rVV10": -1.19, "HSE06-D3(BJ)": -1.01, "rev-vdW-DF2": -1.05, "RPBE": -0.48, "ωB97M-V on a cluster": -0.98}, {"member": "H₂O", "note": "Its own record lists a doubt. In its product the site's dative bond has parted too.", "r²SCAN+rVV10": -1.31, "HSE06-D3(BJ)": -1.14, "rev-vdW-DF2": -1.17, "RPBE": -0.56, "ωB97M-V on a cluster": -1.09}, {"member": "NH₃", "note": "Its own record lists a doubt. In its product the site's dative bond has parted too.", "r²SCAN+rVV10": -1.52, "HSE06-D3(BJ)": -1.35, "rev-vdW-DF2": -1.41, "RPBE": -0.74}, {"member": "none", "note": "Its own record lists a doubt. In its product the site's dative bond has parted too.", "r²SCAN+rVV10": -0.45, "CCSD(T) on a cluster": -0.29, "HSE06-D3(BJ)": -0.34, "rev-vdW-DF2": -0.35, "RPBE": -0.05, "ωB97M-V on a cluster": -0.34}], "agreement": {"margin": 0.03, "all methods but RPBE and ωB97M-V on a cluster and CCSD(T) on a cluster": {"on_each_member's_sign": {"agree": 4, "disagree": 0}, "on_each_pair's_order": {"agree": 6, "disagree": 0}}, "all methods": {"on_each_member's_sign": {"agree": 4, "disagree": 0}, "on_each_pair's_order": {"agree": 6, "disagree": 0}}, "HSE06-D3(BJ) against r²SCAN+rVV10": {"on_each_member's_sign": {"agree": 4, "disagree": 0}, "on_each_pair's_order": {"agree": 6, "disagree": 0}, "mean_difference": 0.158, "mean_absolute_difference_as_percent_of_the_mean_size": 14.1, "mean_absolute_difference_in_changes_between_members_as_percent_of_their_mean_size": 6.3}, "rev-vdW-DF2 against r²SCAN+rVV10": {"on_each_member's_sign": {"agree": 4, "disagree": 0}, "on_each_pair's_order": {"agree": 6, "disagree": 0}, "mean_difference": 0.123, "mean_absolute_difference_as_percent_of_the_mean_size": 11.0, "mean_absolute_difference_in_changes_between_members_as_percent_of_their_mean_size": 4.5}, "RPBE against r²SCAN+rVV10": {"on_each_member's_sign": {"agree": 4, "disagree": 0}, "on_each_pair's_order": {"agree": 6, "disagree": 0}, "mean_difference": 0.66, "mean_absolute_difference_as_percent_of_the_mean_size": 59.1, "mean_absolute_difference_in_changes_between_members_as_percent_of_their_mean_size": 35.4}, "ωB97M-V on a cluster against r²SCAN+rVV10": {"on_each_member's_sign": {"agree": 3, "disagree": 0}, "on_each_pair's_order": {"agree": 3, "disagree": 0}, "mean_difference": 0.18, "mean_absolute_difference_as_percent_of_the_mean_size": 18.3, "mean_absolute_difference_in_changes_between_members_as_percent_of_their_mean_size": 12.8}}}, {"quantity": "the reaction energy, in eV", "methods_and_checks": [{"for": ["HF", "H₂O", "none"], "about": "Plane-wave PAW DFT on slabs in VASP 6.6.1, with no zero-point terms. A learned potential proposed the structures, r²SCAN+rVV10 converged them, and any other method is a single point on those. Where 17 saddles from the same search were set against experiments, mostly for small molecules on silicon and metals, r²SCAN+rVV10's energy from the gas was off by 0.38 eV on average (70% of their mean size), and too low in 16. Against seven measured activation energies of eliminations from silanes, halodisilanes and germanes in the gas, r²SCAN+rVV10 with zero-point terms was off by 0.18 eV on average (8%), and missed our mark on the changes between like reactions (0.28 eV off, or about 100% of their mean size). On those molecules ωB97M-V (7%) and CCSD(T) (5%) met our marks. The highest step of one atom's removal didn't predict the measured activation energies of eight whole etches of Si and SiO₂, and missed our mark. Three of those, all by halogens or their atoms, had a stage for which no path to a stable product was found, and the other five were off by 0.8 eV on average (about 80%). These checks, and any counts of repeated searches, are from calculations in our DFT code, another code. The quickest 26 of 28 steps that were searched afresh in both codes had the same sort of outcome, though in one a search found only a part of the path. Their r²SCAN+rVV10 barriers and other energies differed by a mean 0.018 eV (under 2%), and by at most 0.05 eV but for two reaction energies (0.13 and 0.28 eV), whose searches probably found different products. The other 2 weren't compared. RPBE has no dispersion term, so can put a state that dispersion binds, as it does a large adsorbed molecule, far too high. The methods' agreement is therefore also counted without it. A value “on a cluster” is a hybrid's on the slab, corrected to the named method on a cluster that is cut from it, and so isn't independent of that hybrid's. A relay comes back unchanged, so it can't change this energy. Any differences here only show which forms of the surface and the product each case's search found."}, {"for": ["NH₃"], "about": "Plane-wave PAW DFT on slabs in VASP 6.6.1, with no zero-point terms. A learned potential proposed the structures, r²SCAN+rVV10 converged them, and any other method is a single point on those. Where 17 saddles from the same search were set against experiments, mostly for small molecules on silicon and metals, r²SCAN+rVV10's energy from the gas was off by 0.38 eV on average (70% of their mean size), and too low in 16. Against seven measured activation energies of eliminations from silanes, halodisilanes and germanes in the gas, r²SCAN+rVV10 with zero-point terms was off by 0.18 eV on average (8%), and missed our mark on the changes between like reactions (0.28 eV off, or about 100% of their mean size). On those molecules ωB97M-V (7%) and CCSD(T) (5%) met our marks. The highest step of one atom's removal didn't predict the measured activation energies of eight whole etches of Si and SiO₂, and missed our mark. Three of those, all by halogens or their atoms, had a stage for which no path to a stable product was found, and the other five were off by 0.8 eV on average (about 80%). These checks, and any counts of repeated searches, are from calculations in our DFT code, another code. The quickest 26 of 28 steps that were searched afresh in both codes had the same sort of outcome, though in one a search found only a part of the path. Their r²SCAN+rVV10 barriers and other energies differed by a mean 0.018 eV (under 2%), and by at most 0.05 eV but for two reaction energies (0.13 and 0.28 eV), whose searches probably found different products. The other 2 weren't compared. RPBE has no dispersion term, so can put a state that dispersion binds, as it does a large adsorbed molecule, far too high. The methods' agreement is therefore also counted without it. A relay comes back unchanged, so it can't change this energy. Any differences here only show which forms of the surface and the product each case's search found."}], "members": [{"member": "HF", "note": "Its own record lists a doubt. It's to the lowest product found. The path's own is -1.65 eV in r²SCAN+rVV10. The lowest product also has Si85–N99 parted, which its energy includes. r²SCAN+rVV10 chose that product, and in RPBE the record's other one is lower.", "r²SCAN+rVV10": -1.72, "HSE06-D3(BJ)": -1.49, "rev-vdW-DF2": -1.49, "RPBE": -1.56}, {"member": "H₂O", "note": "Its own record lists a doubt. In its product the site's dative bond has parted too.", "r²SCAN+rVV10": -1.72, "HSE06-D3(BJ)": -1.49, "rev-vdW-DF2": -1.49, "RPBE": -1.55, "ωB97M-V on a cluster": -1.57}, {"member": "NH₃", "note": "Its own record lists a doubt. It's to the lowest product found. The path's own is -1.39 eV in r²SCAN+rVV10. The lowest product also has Si85–N99 parted, which its energy includes.", "r²SCAN+rVV10": -1.72, "HSE06-D3(BJ)": -1.49, "rev-vdW-DF2": -1.49, "RPBE": -1.56}, {"member": "none", "note": "Its own record lists a doubt. In its product the site's dative bond has parted too.", "r²SCAN+rVV10": -1.72, "CCSD(T) on a cluster": -1.6, "HSE06-D3(BJ)": -1.49, "rev-vdW-DF2": -1.49, "RPBE": -1.55, "ωB97M-V on a cluster": -1.57}], "agreement": {"margin": 0.03, "all methods but RPBE and ωB97M-V on a cluster and CCSD(T) on a cluster": {"on_each_member's_sign": {"agree": 4, "disagree": 0}, "on_each_pair's_order": {"agree": 0, "disagree": 0, "too_close_to_tell": 6}}, "all methods": {"on_each_member's_sign": {"agree": 4, "disagree": 0}, "on_each_pair's_order": {"agree": 0, "disagree": 0, "too_close_to_tell": 6}}, "HSE06-D3(BJ) against r²SCAN+rVV10": {"on_each_member's_sign": {"agree": 4, "disagree": 0}, "on_each_pair's_order": {"agree": 0, "disagree": 0, "too_close_to_tell": 6}, "mean_difference": 0.23, "mean_absolute_difference_as_percent_of_the_mean_size": 13.4, "mean_absolute_difference_in_changes_between_members_as_percent_of_their_mean_size": null}, "rev-vdW-DF2 against r²SCAN+rVV10": {"on_each_member's_sign": {"agree": 4, "disagree": 0}, "on_each_pair's_order": {"agree": 0, "disagree": 0, "too_close_to_tell": 6}, "mean_difference": 0.23, "mean_absolute_difference_as_percent_of_the_mean_size": 13.4, "mean_absolute_difference_in_changes_between_members_as_percent_of_their_mean_size": null}, "RPBE against r²SCAN+rVV10": {"on_each_member's_sign": {"agree": 4, "disagree": 0}, "on_each_pair's_order": {"agree": 0, "disagree": 0, "too_close_to_tell": 6}, "mean_difference": 0.165, "mean_absolute_difference_as_percent_of_the_mean_size": 9.6, "mean_absolute_difference_in_changes_between_members_as_percent_of_their_mean_size": null}, "ωB97M-V on a cluster against r²SCAN+rVV10": {"on_each_member's_sign": {"agree": 2, "disagree": 0}, "on_each_pair's_order": {"agree": 0, "disagree": 0, "too_close_to_tell": 1}, "mean_difference": 0.15, "mean_absolute_difference_as_percent_of_the_mean_size": 8.7, "mean_absolute_difference_in_changes_between_members_as_percent_of_their_mean_size": null}}}]}